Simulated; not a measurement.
{"property": "adsorption energy", "adsorbate": "WCl5", "adsorbate_name": "tungsten pentachloride", "adsorbate_formula": "Cl5W", "surface": "bare monoclinic HfO₂(-111)", "series": ["Adsorption of compounds of W on bare monoclinic HfO₂(-111), changing the ligands", "Adsorption of the compounds MCl5 on bare monoclinic HfO₂(-111), changing the central atom M", "Adsorption of WCl5 on bare oxides, changing the oxide", "Adsorption of WCl5 on monoclinic HfO₂(-111), changing how the surface is ended"], "definition": "The energy of the slab with one adsorbate, less those of the relaxed clean slab and the free adsorbate, so that a negative one means binding. It has no zero-point, thermal or spin–orbit term.", "method": "Plane-wave PAW DFT, with a dipole correction and Gaussian smearing of 0.01 eV, extrapolated to none. r²SCAN+rVV10 relaxed the slabs at a cutoff of 570 eV with the Γ point. rev-vdW-DF2, RPBE-D3, HSE06-D3 and ωB97M-V are self-consistent single points on those structures, at 510 eV (570 for ωB97M-V). D3 is the dftd3 library's, with zero damping for RPBE and Becke–Johnson damping for HSE06. The free adsorbate is in a box, at Γ. The DFT code's cutoffs are the middle of a smooth edge, and its single points have its search for lower electronic states. Its runs with the adsorbate are spin-polarised, with the total moment held.", "slab": "The slab was cut from the bulk crystal, with 3 trilayers, of which the lowest is held. Its back is bare and relaxed. Its cell has 72 O and 36 Hf, and one adsorbate on one side, which is 0.76 per nm².", "search": "The learned potential PET-MAD with D3 and another learned potential proposed poses from 208 starts and 48 further moves. DFT took a few steps in 10 trials, and went on to relax 3. The search was for the whole molecule, and didn't look for its reactions, whose products may lie much lower. Starts were put in contact, so a barrier may lie between the gas and a structure here.", "known_errors": "Against 25 measured energies of small molecules on bare MgO, TiO₂ and ZnO, r²SCAN+rVV10 passed our check. It missed them by 0.12 eV on average (20% of their mean), always binding too strongly, and changes between like cases by 0.08 eV (23%). The other methods' errors in the energies were 9% in rev-vdW-DF2, 17% in RPBE-D3, 24% in HSE06-D3 and 19% in ωB97M-V. None of those adsorbates had Cl or W, so this case counts as unchecked. In 76 adsorptions of molecules on silicon and, less often, its oxide and nitride, mostly weak ones, the mean differences from our values corrected to CCSD(T) were 8% (0.05 eV) for r²SCAN+rVV10, 10% for rev-vdW-DF2, 12% for ωB97M-V, 15% for RPBE-D3 and 17% for HSE06-D3. In 70 random cases, two searches that were at least as thorough as this one differed by over 0.05 eV in five (by up to 1.2 eV, or about 50%), and in a sixth only one of them found a minimum with the molecule whole. So a lower structure is missed in a few per cent or more. In 25 cases, 1.3 to 2 times the area moved the energy by 0.02 eV on average (1%), and 0.19 at most. In 27 cases on nine crystalline faces, a slab half as thick again moved it by 0.01 eV on average (1%) and 0.08 at most, but on rutile TiO₂(110) the thickness moved it by up to 0.3 eV (12%).", "adsorption_energy_eV": {"r²SCAN+rVV10": -3.73, "rev-vdW-DF2": -3.16, "RPBE-D3": -2.97, "HSE06-D3": -3.99, "ωB97M-V": -3.99}, "agreement": "The 5 functionals agree on the sign. They span 1.02 eV, or 27% of r²SCAN+rVV10's value.", "log10_of_the_desorption_rate_per_s": {"about": "Only an estimate, which takes the binding energy for the barrier. Its prefactor of 1e16 per second is assumed, and could be off by two or three powers of ten. Each 0.1 eV of error in the energy is about another, and r²SCAN+rVV10 mostly binds too strongly, so the true rate is probably higher, and may lie outside the range. A reaction may come first.", "150 °C": {"r²SCAN+rVV10": -28, "range_over_the_functionals": [-32, -19]}, "300 °C": {"r²SCAN+rVV10": -17, "range_over_the_functionals": [-19, -10]}}, "in_r²SCAN+rVV10": {"geometry": {"about": "A bond here is a distance within 0.4 Å of the sum of two covalent radii, or 0.3 Å with H.", "binding": "Its W is bonded to 1 O of the surface; 2 of its Cl are each bonded to 1 Hf of the surface.", "bonds_to_the_surface": {"adsorbate W (which had bonds to 5 Cl) to surface O (which had bonds to 2 Hf)": {"ang": [1.82], "bond_index_ICOBI": [1.15]}, "adsorbate Cl (which had bonds to 1 W) to surface Hf (which had bonds to 6 O)": {"ang": [2.65, 2.66], "bond_index_ICOBI": [0.45, 0.4]}}, "height_of_its_lowest_Cl_over_the_outermost_O_ang": 1.47, "its_most_changed_bonds_free_and_adsorbed_ang": {"W–Cl": [[2.234, 2.516], [2.309, 2.487], [2.225, 2.352], [2.237, 2.276]]}, "largest_move_in_the_slab_but_for_H_ang": {"O": 0.32}, "shortest_distance_to_its_periodic_images_ang": 7.69}, "parts_of_the_energy_eV": {"straining_the_slab": 1.96, "straining_the_adsorbate": 1.64, "joining_the_two_in_those_shapes": -7.33}, "rVV10's_term_within_the_whole_eV": -0.69, "bader_charges_e": {"net_on_the_adsorbate's_atoms": -0.35, "at_its_closest_bonds_before_and_after": {"adsorbate W (which had bonds to 5 Cl)": [2.25, 2.43], "surface O (which had bonds to 2 Hf)": [-1.25, -1.16], "adsorbate Cl (which had bonds to 1 W)": [-0.42, -0.61], "surface Hf (which had bonds to 6 O)": [2.69, 2.72]}}, "dipole_of_the_free_adsorbate_debye": 0.58, "shift_of_the_vacuum_level_on_adsorption_eV": 0.76, "moments_muB": {"free_adsorbate": 1.0, "clean_slab": 0.0, "slab_with_the_adsorbate": 1.0, "of_which_on_the_adsorbate_by_hirshfeld": 1.0}, "vibrations": {"about": "Harmonic and unscaled. The slab is fixed but for atoms bonded to the adsorbate (unless 6.5 or more times as heavy as their partner), so some modes are partly the slab's. The zero-point change is with all of it fixed. The adsorbed list has only modes with over 12% of their kinetic energy on the adsorbate, so it may lack the W–O stretching against the surface, in which mostly the slab's lighter atom moves. Modes against the surface are rough, and those under 100 cm⁻¹ aren't listed.", "free_per_cm": [420, 410, 390, 362, 335, 188, 169, 166, 143, 108], "adsorbed_per_cm": [388, 349, 315, 309, 259, 252, 230, 217, 179, 174, 169, 158, 155, 151, 141, 135, 118, 102], "change_of_zero_point_energy_on_adsorption_eV": 0.03}, "other_relaxed_structures": [{"binding": "Its W is bonded to 1 O of the surface; 2 of its Cl are each bonded to 1 Hf of the surface.", "closest_bonds": ["adsorbate W (which had bonds to 5 Cl) to surface O (which had bonds to 2 Hf), 1.82 Å", "adsorbate Cl (which had bonds to 1 W) to surface Hf (which had bonds to 6 O), 2.59 Å"], "energy_from_the_same_zero_eV": -3.64}, {"binding": "Its W is bonded to 2 O of the surface; 4 of its Cl are each bonded to 1 Hf of the surface.", "closest_bonds": ["adsorbate W (which had bonds to 5 Cl) to surface O (which had bonds to 2 Hf), 1.85 Å", "adsorbate Cl (which had bonds to 1 W) to surface Hf (which had bonds to 6 O), 2.55 Å"], "energy_from_the_same_zero_eV": -3.04}], "structure": {"about": "In Å, from the slab's nearest atom, with z along the outward normal.", "cell_ang": [[11.87, 0.0, 0.0], [-4.945, 11.033, 0.0], [0.0, 0.0, 30.0]], "adsorbate": ["W 0.05 -0.53 1.74", "Cl 1.73 0.97 2.23", "Cl 1.56 -2.31 1.48", "Cl -1.64 -2.33 1.41", "Cl -0.49 -0.73 3.95", "Cl -1.77 1.21 1.69"], "nearest_atoms_of_the_slab": ["O 0.00 0.00 0.00", "Hf -1.69 1.23 -0.96", "Hf -2.18 -2.73 -1.16", "O -2.76 -0.64 -0.75", "O 2.90 -0.60 -0.63", "O -2.72 3.09 -0.59", "O -0.16 -2.17 -1.45", "O -3.38 -4.33 -0.55", "O 2.88 -4.41 -0.69", "O -0.93 -4.50 -1.02", "O -0.27 2.77 -0.96", "Hf 0.96 -3.97 -1.51", "Hf 4.06 -2.51 -0.95", "Hf 1.15 -0.62 -1.73", "O 2.22 -2.41 -2.26"]}}, "orbital_levels_from_the_vacuum_eV": {"about": "A thin slab's edges differ from a thick crystal's, and may be those of either face. An empty level within 1.2 eV of the vacuum is left out.", "r²SCAN+rVV10": {"clean_slab_over_the_whole_zone": {"highest_filled": -6.84, "lowest_empty": -2.36}, "free_adsorbate": {"highest_filled": -5.87, "lowest_empty": -5.34}, "clean_slab_on_the_mesh": {"highest_filled": -6.86, "lowest_empty": -2.3}, "with_the_adsorbate_on_the_mesh": {"highest_filled": -6.27, "lowest_empty": -5.04, "shares_of_those_on_the_adsorbate": [0.97, 0.84]}}, "HSE06": {"clean_slab_over_the_whole_zone": {"highest_filled": -7.52, "lowest_empty": -1.91}, "free_adsorbate": {"highest_filled": -6.64, "lowest_empty": -5.09}, "with_the_adsorbate_on_the_mesh": {"highest_filled": -7.01, "lowest_empty": -4.71, "shares_of_those_on_the_adsorbate": [0.97, 0.84]}}}, "runs_below": "They are those on the slab with its adsorbate, and any that ran out of memory. The references' had like inputs, and are left out with their warnings. The first steps were stopped after six on purpose, which the DFT code can call a failure.", "run_times": ["relaxations with a learned potential, and not DFT (114 atoms): 35 s on one shared H100.", "search for poses with the learned potential PET-MAD-S 1.6.0 and D3 (114 atoms): 1,353 s on 16 vCPUs (AMD EPYC).", "r²SCAN+rVV10 first steps from several poses in the DFT code, 3 runs (114 atoms): 767 to 1,205 s each on 8 vCPUs (AMD EPYC, Intel Xeon).", "r²SCAN+rVV10 relaxation, 2 runs (114 atoms): 203 to 261 s each on 8 vCPUs (AMD EPYC, Intel Xeon).", "run in the DFT code that needed more memory: 201 s on 8 vCPUs (AMD EPYC).", "r²SCAN+rVV10 forces at displaced structures, for vibrations, in the DFT code (114 atoms): 3,462 s on 16 vCPUs (AMD EPYC).", "r²SCAN+rVV10 single point, 3 runs (114 atoms): 444 to 788 s each on 8 vCPUs (AMD EPYC).", "rev-vdW-DF2 and RPBE single points (114 atoms): 519 s on 8 vCPUs (AMD EPYC).", "HSE06 single point (114 atoms): 32 s on one H200.", "ωB97M-V single point (114 atoms): 103 s on one H200."]}